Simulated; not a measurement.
{"formula": "SrRh2B2", "space_group": "Fddd", "property": "Raman spectrum", "method": {"name": "harmonic modes at Γ, from force constants by perturbation theory in r²SCAN", "program": "The DFT code, with our own scripts for the modes and their symmetries", "known_error": "In our tests on 8 metals, half of 23 measured Raman lines were met within 2.1%, but three were 13 to 15% off."}, "notes": ["Only a few kinds of bond are examined in naming a mode's motion, so it may also stretch others.", "The lines' areas aren't calculated.", "The k-points can move a metal's low modes far: in our tests a denser mesh raised one by half in one metal, and made a large imaginary one real in another."], "caution": "Some of these results are doubtful; see the notes after them.", "values": {"lines_allowed_by_symmetry": 15, "strongest_line_cm-1": null, "strongest_line_percent_of_area": null, "strongest_line_efficiency_1e-9_per_cm_per_sr": null, "total_efficiency_1e-9_per_cm_per_sr": null, "lines": [{"frequency_cm-1": 122, "symmetry": "B1g", "kinetic_energy_and_motion": "Sr 93%"}, {"frequency_cm-1": 138, "symmetry": "B3g", "kinetic_energy_and_motion": "Sr 98%"}, {"frequency_cm-1": 138, "symmetry": "B2g", "kinetic_energy_and_motion": "Sr 84%, Rh 16%"}, {"frequency_cm-1": 168, "symmetry": "B1g", "kinetic_energy_and_motion": "Rh 95%"}, {"frequency_cm-1": 171, "symmetry": "B3g", "kinetic_energy_and_motion": "Rh 96%"}, {"frequency_cm-1": 199, "symmetry": "B2g", "kinetic_energy_and_motion": "Rh 81%, Sr 16%"}, {"frequency_cm-1": 227, "symmetry": "Ag", "kinetic_energy_and_motion": "Rh 98%"}, {"frequency_cm-1": 247, "symmetry": "B3g", "kinetic_energy_and_motion": "Rh 96%"}, {"frequency_cm-1": 257, "symmetry": "B2g", "kinetic_energy_and_motion": "Rh 96%"}, {"frequency_cm-1": 333, "symmetry": "B3g", "kinetic_energy_and_motion": "B 96%"}, {"frequency_cm-1": 348, "symmetry": "B1g", "kinetic_energy_and_motion": "B 98%"}, {"frequency_cm-1": 447, "symmetry": "B2g", "kinetic_energy_and_motion": "B 92%; stretches Rh–B"}, {"frequency_cm-1": 509, "symmetry": "Ag", "kinetic_energy_and_motion": "B 98%; stretches Rh–B"}, {"frequency_cm-1": 615, "symmetry": "B3g", "kinetic_energy_and_motion": "B 97%; stretches Rh–B"}, {"frequency_cm-1": 741, "symmetry": "B1g", "kinetic_energy_and_motion": "B 100%; stretches Rh–B"}], "optical_modes_by_where_symmetry_allows_them": {"Raman": "2Ag + 4B1g + 4B2g + 5B3g", "infrared": "3B1u + 3B2u + 4B3u", "neither Raman nor infrared": "2Au"}}, "structure": {"origin_choice": 2, "cell": {"a": 6.033, "b": 9.398, "c": 10.639}, "sites": [["Sr", "8a", 0.125, 0.125, 0.125], ["Rh", "16g", 0.125, 0.125, 0.4943], ["B", "16f", 0.125, 0.4533, 0.125]], "relaxed_in": "r²SCAN", "starting_structure": "a measured one from the Crystallography Open Database"}, "ground_state": {"method": "r²SCAN", "program": "dft", "energy_above_hull_meV_per_atom": 0, "magnetic_order": "none"}, "notes_on_the_results": {"notes": ["In r²SCAN the crystal has no gap, so any laser would be in resonance.", "A separate calculation of its harmonic spectrum, by frozen waves, found no imaginary mode at its own wavevectors.", "The remaining notes are on the crystal's structure and ground state.", "Learned potentials relaxed some other structures of this formula and put them higher, and DFT didn't calculate them, so one may still be lower."]}, "run_times": {"this_property": ["r²SCAN DFPT Γ-point phonons with their ground state (10 atoms, 576 k-points): 14 min on 16 vCPUs (AMD EPYC)."]}}